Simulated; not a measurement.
{"formula": "LiCuUS4", "space_group": "Imm2", "property": "refractive index and optical absorption", "method": {"name": "r²SCAN by independent particles, moved to HSE06's gap, without excitons, local fields, phonons or spin–orbit coupling", "program": "dft", "known_error": "We have no test on magnets, and in our tests on 54 other crystals with direct gaps over 1.2 eV, it missed the refractive index measured below the gap by 3% on average."}, "notes": ["Spin–orbit coupling, which is left out, splits a partly filled f shell, and may change the gap and this spectrum markedly.", "The onsets share the error of HSE06's gap. We have no test on such magnets, and in our tests on four magnetic dioxides of actinides HSE06 missed the measured gap by 0.3 eV on average.", "The remaining notes are on the crystal's structure and ground state.", "A partly filled 5f shell has several states in r²SCAN, and a calculation can end in one that is up to 0.1 eV per atom above the lowest, with another gap and another ranking of the magnetic orders. An order of the 5f electrons can distort a crystal far more here than it really does: in our tests it strained a cubic one by 3.5%.", "The ground state's moments on uranium are the spins alone, without the orbital moments that spin–orbit coupling brings. The real moments on uranium, and their order, may be quite different, or they may vanish.", "r²SCAN puts the filled 5f levels of uranium too high and the empty ones too low, so the real gap may be much wider than r²SCAN's.", "r²SCAN can choose the wrong magnetic order, or give one to a crystal that really has none."], "caution": "Some of these results are doubtful; see the notes after them.", "values": {"refractive_index_at_long_wavelengths": 2.95, "electronic_permittivity": 8.71, "refractive_index_at_589_nm": 3.07, "refractive_index_at_589_nm_by_polarisation": {"along a": 2.76, "along b": 3.21, "along c": 3.21}, "birefringence_at_long_wavelengths": 0.444, "birefringence_at_589_nm": 0.469, "abbe_number": null, "onset_of_direct_absorption_at_1_per_μm_eV": 1.49, "onset_above_band_gap_eV": 0.17, "onset_of_direct_absorption_at_10_per_μm_eV": 1.62, "direct_absorption_at_589_nm_per_μm": 6.2, "efficiency_of_an_ideal_solar_cell_0.5_μm_thick_by_direct_absorption_percent": 27.4}, "structure": {"cell": {"a": 7.003, "b": 8.03, "c": 10.357}, "sites": [["Li", "2a", 0, 0, 0], ["Li", "2b", 0, 0.5, 0.4024], ["Cu", "4c", 0.2472, 0, 0.4399], ["U", "4d", 0, 0.2492, 0.7041], ["S", "4c", 0.236, 0, 0.7447], ["S", "4c", 0.2618, 0, 0.1672], ["S", "4d", 0, 0.1928, 0.4526], ["S", "4d", 0, 0.3091, 0.9529]], "relaxed_in": "r²SCAN", "starting_structure": "a calculated one from the Alexandria database"}, "ground_state": {"method": "r²SCAN", "program": "dft", "energy_above_hull_meV_per_atom": 87, "magnetic_order": "antiferromagnetic"}, "notes_on_the_results": {"notes": ["Every transition is moved up by 1.01 eV, which makes the least direct gap 1.47 eV, as in HSE06. The band gap in HSE06 is 1.31 eV, and without phonons nothing is absorbed between the two.", "The transition across r²SCAN's least direct gap is forbidden or nearly so: its Kane energy 2|p|²/m is under 0.01 eV. No transition at that point up to 3.0 eV higher has a mean Kane energy of 1 eV.", "The polarisations' onsets lie close together: their spread, from where one reaches 1 per μm to where all do, is 0.06 eV.", "Up to 8 eV, the mean ε₂, smoothed by 0.1 eV, has peaks of 9.5 at 1.7 eV and 6.4 at 3.9 eV.", "Light of 589 nm lies above the direct gap, so the index there is the real part of a complex one, which we haven't tested and which can change fast with the wavelength. The mean index rises by 0.5436 from 656 to 486 nm, for an Abbe number of 3.8, which doesn't count, since the crystal absorbs at or near those wavelengths.", "Sunlight (AM1.5G) offers 35.6 mA/cm² above the band gap of 1.31 eV, of which a film 500 nm thick on a mirror, with no reflection at its front, absorbs 29.4 by direct transitions. With only the radiative loss of a perfect absorber with that gap, a film's efficiency would be 27.4%. That is as uncertain as the absorption near the edge.", "The shift exceeds the gap that it corrects, so the strength of the absorption near the edge is uncertain. Where that absorption is strong, the index is uncertain too, even at long wavelengths. In a magnet one shift for all transitions is crude, and those within an ion's own shell, which colour many such crystals, are missing. With uranium, spin–orbit coupling could lower the edge by anything from almost nothing to about 1.2 eV, and no value from this spectrum is corrected for that. If p, d or f levels of uranium form a band edge, spin–orbit coupling mixes them, which can brighten a weak or forbidden transition, though not one that parity forbids. r²SCAN misplaces the f levels of uranium, so the transitions from or to them are unreliable.", "The order of its spins splits polarisations that the given structure makes alike, so the spread of the onsets is unsure, and the birefringence may owe something to that order.", "The remaining notes are on the crystal's structure and ground state.", "The crystal's relaxation began in space group Imma with 14 atoms in the primitive cell, and didn't keep that symmetry."]}, "run_times": {"this_property": ["HSE06 single point with band energies (28 atoms, 16 k-points, bands at 4 k-points, spin-polarised): 73 min on 16 vCPUs (Intel Xeon).", "HSE06 single point with band energies (28 atoms, 16 k-points, bands at 4 k-points, spin-polarised): 8.9 min on 32 vCPUs (AMD EPYC).", "PBEsol+U single point, 2 runs (28 atoms, 4 k-points, spin-polarised): 15 s to 5.8 min each on 4 vCPUs.", "PBEsol+U search for the lowest filling of the orbitals (28 atoms, 4 k-points, spin-polarised, light settings): 4.2 min on 4 vCPUs (Intel Xeon).", "r²SCAN single point with independent-particle optics, 2 runs (28 atoms, 180 k-points, spin-polarised): 47 min (1 k-point for the optics, 82 empty bands) and 2.1 h (159 empty bands, k·p interpolation between the k-points) on 16 vCPUs (Intel Xeon).", "Together these used 71 vCPU-hours."]}}